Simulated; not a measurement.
{"formula": "Ba8In2P", "space_group": "C2/m", "property": "relaxed structure and formation energy", "method": {"name": "r²SCAN", "program": "dft", "known_error": "On alloys and other crystals with few anions or none in our tests, it missed measured formation enthalpies by 0.05 eV per atom and volumes by 1.5% on average. Its competing phases and elements may have used any of our builds. Put on one zero, their energies agreed within 0.13 meV per atom in nine of ten, but about one magnetic run in fifty ended in another state."}, "notes": ["DFT took every step of the relaxation. No distortion of lower symmetry was looked for, except any that an order of spins or orbitals brings, so the crystal may be unstable against one.", "The hull is built from a list of measured and predicted phases of these elements, in the same method. Most of those were relaxed by a learned potential and then loosely by DFT, which in a few left the potential's cell as it was.", "A label such as Ba1 counts that element's sites, in the structure's order.", "Our list of phases has no other structure of this formula, so none was compared."], "caution": "Some of these results are doubtful; see the notes after them.", "structure": {"cell": {"a": 28.531, "b": 4.575, "c": 9.074, "beta": 86.08}, "sites": [["Ba", "4i", 0.1279, 0, 0.4667], ["Ba", "4i", 0.1118, 0, -0.0501], ["Ba", "4i", 0.2609, 0, 0.2246], ["Ba", "4i", 0.4897, 0, 0.7637], ["In", "4i", 0.3354, 0, 0.816], ["P", "2a", 0, 0, 0]], "relaxed_in": "r²SCAN", "before_relaxation": {"source": "a calculated one from the Alexandria database", "space_group": "C2/m", "cell": {"a": 24.415, "b": 4.676, "c": 10.216, "beta": 91.72}, "sites": [["Ba", "4i", 0.1045, 0, 0.5055], ["Ba", "4i", 0.1314, 0, 0.0033], ["Ba", "4i", 0.2637, 0, 0.3071], ["Ba", "4i", 0.4964, 0, 0.7893], ["In", "4i", 0.3437, 0, 0.726], ["P", "2a", 0, 0, 0]]}}, "values": {"formation_energy_eV_per_atom": -0.485, "energy_above_hull_meV_per_atom": 53, "cohesive_energy_eV_per_atom": 2.71, "band_gap_eV": 0.0, "states_at_fermi_level_per_eV_per_atom": 0.31, "unenhanced_sommerfeld_coefficient_mJ_per_K2_per_mol_of_atoms": 0.73, "density_g_per_cm3": 3.82, "volume_Å3_per_atom": 53.71, "magnetic_order": "antiferromagnetic", "kind_of_order_is_decided_in_this_method": true, "net_moment_μB_per_formula_unit": 0.0, "dimensions_of_bonding": 3, "is_polar": false, "nearest_neighbours_Å": {"Ba–P": 3.16, "Ba–In": 3.53}, "neighbours": {"Ba1": "2 In at 3.54 Å (80° apart) and 7 Ba at 4.25 to 4.74 Å", "Ba2": "1 P at 3.19 Å, 2 In at 3.53 Å and 9 Ba at 4.38 to 4.59 Å", "Ba3": "3 In (2 at 3.61 and 1 at 4.15 Å, the nearest two 79° apart) and 5 Ba (1 at 4.25, 2 at 4.49 and 2 at 4.58 Å)", "Ba4": "2 P at 3.16 Å (93° apart), 3 Ba (1 at 4.37 and 2 at 4.40 Å) and 1 In at 4.40 Å", "In": "8 Ba (6 at 3.53 to 3.61 and 2 at 4.15 to 4.40 Å)", "P": "6 Ba (4 at 3.16 and 2 at 3.19 Å) [PBa₆ octahedron]"}, "lowest_mixture_of_other_formulas": [{"formula": "Ba28In11", "space_group": "Imm2", "share_of_atoms": 0.645, "formation_energy_eV_per_atom": -0.395, "structure_is_by_analogy": true}, {"formula": "Ba5P3", "space_group": "P6_3/mcm", "share_of_atoms": 0.242, "formation_energy_eV_per_atom": -1.168, "structure_is_by_analogy": true}, {"formula": "Ba", "share_of_atoms": 0.113}], "energy_above_that_mixture_meV_per_atom": 53}, "notes_on_the_results": {"notes": ["The states at the Fermi level are averaged over about 0.1 eV. Its bands overlap so little that this average may be what gives it most of them, so they and the Sommerfeld coefficient are only rough.", "The crystal's relaxation moved far from the starting structure.", "Started from a learned potential's guess instead, DFT relaxes the crystal into another form, which isn't clearly lower.", "The formation energy is relative to bcc Ba, tetragonal In and black P (measured enthalpies usually start from red P or else from white P, which lies higher).", "DFT often gives a metal weak moments that the real one lacks, so this one's may not be real.", "In its magnetic order, a distortion shifts atoms by up to 0.05 Å, which is averaged out in the structure that is given.", "Any gap is under 0.05 eV, as the valence and conduction bands touch or nearly do."]}, "run_times": {"relaxation_and_ground_state": ["The learned potential PET-MAD, first guess at the structure, which DFT may not use (11 atoms): 14 s on 4 vCPUs (AMD EPYC).", "r²SCAN single point, 4 runs (11 atoms): from 14 s (60 k-points, light settings) to 60 s (25 k-points, spin-polarised) on 4 vCPUs (Intel Xeon), summing to 2.3 min.", "r²SCAN single point, 30 runs (spin-polarised, light settings): from 11 s to 85 s (both of those: 11 atoms, 60 k-points) on 16 vCPUs, summing to 20 min.", "r²SCAN relaxation, 17 runs: from 36 s (11 atoms, 36 k-points, spin-polarised, 2 steps) to 7.8 min (44 atoms, 60 k-points, spin-polarised, 7 steps) on 16 vCPUs, summing to 37 min.", "r²SCAN single point with band energies (22 atoms, 90 k-points, bands at 130 k-points, spin-polarised): 1.9 min on 16 vCPUs (AMD EPYC).", "Together these used 16 vCPU-hours."]}}